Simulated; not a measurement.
{"formula": "Na2Ca3PaS6", "space_group": "C2/m", "property": "electric field gradients and quadrupole couplings", "method": {"name": "r²SCAN", "program": "dft", "known_error": "In our tests on 74 crystals, none a known magnet or with a U, 83 quadrupole couplings lay typically 10% from the measured ones, but small ones can be far off, and in four salts with nearly degenerate d orbitals Fe's Mössbauer splittings were mostly 1.6 to 3 times too large."}, "notes": ["The gradients are for atoms at rest. Vzz is the tensor's principal value of largest size. A coupling is the size of eQVzz/h, for the isotope's tabulated quadrupole moment Q (Stone, IAEA, INDC(NDS)-0833, 2021). A site's number counts its element's sites in the structure's order.", "Spin–orbit coupling is left out, which can move the gradients at and beside Pa. In our tests it moved some heavy elements' by next to nothing, and Bi's in Bi₂Se₃ by over half.", "The gradients are those of the magnetic state, whose order, uneven filling of the orbitals or slight distortion can give a site a gradient or an asymmetry that the structure's symmetry forbids. Where it makes a site's atoms differ, the largest is given. An NQR line leaves out the hyperfine field of that order, which would split it.", "The remaining notes are on the crystal's structure and ground state.", "Few compounds of Pa have been made, so a missing competing phase is likelier than usual.", "A partly filled 5f shell has several states in r²SCAN, and a calculation can end in one that is up to 0.1 eV per atom above the lowest, with another gap and another ranking of the magnetic orders.", "r²SCAN puts the filled 5f levels of protactinium too high and the empty ones too low, so the real gap may be much wider than r²SCAN's.", "With spin–orbit coupling a gap in r²SCAN is usually too narrow, so it needn't be nearer the real one than the gap without.", "r²SCAN can choose the wrong magnetic order, or give one to a crystal that really has none."], "caution": "Some of these results are doubtful; see the notes after them.", "structure": {"cell": {"a": 6.997, "b": 12.094, "c": 6.961, "beta": 109.59}, "sites": [["Na", "4g", 0, 0.1658, 0], ["Ca", "2c", 0, 0, 0.5], ["Ca", "4h", 0, 0.33, 0.5], ["Pa", "2b", 0, 0.5, 0], ["S", "4i", 0.2662, 0, 0.2479], ["S", "8j", 0.243, 0.3407, 0.2519]], "relaxed_in": "r²SCAN", "starting_structure": "a calculated one from the Alexandria database"}, "values": {"sites": {"Na": {"Vzz_1e21_V_per_m2": 0.107, "asymmetry": 0.22, "Vzz_axis": "at 65° to its shortest bond (to S)", "isotope": "23Na", "quadrupole_coupling_size_MHz": 0.268, "highest_NQR_line_MHz": 0.135}, "Ca1": {"Vzz_1e21_V_per_m2": 2.3, "asymmetry": 0.36, "isotope": "43Ca", "quadrupole_coupling_size_MHz": 2.27, "highest_NQR_line_MHz": 0.481}, "Ca2": {"Vzz_1e21_V_per_m2": -1.08, "asymmetry": 0.33, "isotope": "43Ca", "quadrupole_coupling_size_MHz": 1.06, "highest_NQR_line_MHz": 0.225}, "Pa": {"Vzz_1e21_V_per_m2": null}, "S1": {"Vzz_1e21_V_per_m2": -0.57, "asymmetry": 0.68, "isotope": "33S", "quadrupole_coupling_size_MHz": 0.96, "highest_NQR_line_MHz": 0.516}, "S2": {"Vzz_1e21_V_per_m2": -0.51, "asymmetry": 0.97, "isotope": "33S", "quadrupole_coupling_size_MHz": 0.861, "highest_NQR_line_MHz": 0.493}}}, "ground_state": {"method": "r²SCAN", "program": "dft", "energy_above_hull_meV_per_atom": 8, "magnetic_order": "ferromagnetic", "kind_of_order_is_decided_in_this_method": false}, "notes_on_the_results": {"notes": ["In 10²¹ V/m², Vzz comes out as −7.17 (asymmetry 0.58) at Pa. That isn't given as a value, since the f shell may be partly filled, and this calculation can't be relied on for which of its orbitals are filled.", "Where the asymmetry is near 1, Vzz's sign and axis say little.", "The remaining notes are on the crystal's structure and ground state.", "The ground state's moments on protactinium are the spins alone, without the orbital moments that spin–orbit coupling brings. The real moments on protactinium, and their order, may be quite different, or they may vanish.", "The magnetic order is undecided, since the lowest states are too close to rank with confidence.", "The gap depends on the order: in r²SCAN and on the same k-points, another state, with opposed spins and no net moment, has a gap that is 0.09 eV wider."]}, "run_times": {"this_property": ["r²SCAN single point with electric field gradients (12 atoms, 180 k-points, spin-polarised): 34 s on 16 vCPUs (Intel Xeon)."]}}